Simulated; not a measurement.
{"formula": "Ag3CuS2", "space_group": "I4_1/amd", "property": "the gap in a hybrid made for molecules, with unscreened exchange at long range", "method": {"name": "a long-range corrected hybrid, starting from the crystal as relaxed in r²SCAN", "program": "dft", "settings": {"hybrid": "LC-wPBE"}, "run_in": "LC-ωPBE", "as_run": ["The DFT code calculated the crystal as relaxed in r²SCAN, with no atom moved, in LC-ωPBE, which has no exact exchange at short range and 100% at long range, on PBE."], "in_general": "CAM-B3LYP (Yanai et al., 2004) and LC-ωPBE (Vydrov and Scuseria, 2006) lack a crystal's screening. Spin–orbit coupling and zero-point motion are left out. Allowing for those, in our tests CAM-B3LYP's gaps were 1 to 3 eV too wide in semiconductors and main-group oxides, and LC-ωPBE's 4 to 5, reaching 5 and 7 with partly filled d shells. CAM-B3LYP was within about 1 eV in alkali halides and alkaline-earth fluorides. The DFT code gives the levels and the moments. Our own scripts find the band edges, taking levels between the k-mesh's points from a like hybrid of shorter range."}, "notes": ["The DFT code calculated the crystal as relaxed in r²SCAN, with no atom moved, in LC-ωPBE, which has no exact exchange at short range and 100% at long range, on PBE."], "structure": {"origin_choice": 2, "cell": {"a": 8.537, "c": 12.064}, "sites": [["Ag", "8c", 0, 0, 0], ["Ag", "16g", 0.3153, 0.5653, 0.875], ["Cu", "8e", 0, 0.25, 0.2245], ["S", "16h", 0, -0.0023, 0.2131]], "relaxed_in": "r²SCAN", "starting_structure": "a measured one from the Crystallography Open Database"}, "values": {"band_gap_by_LC-ωPBE_in_eV": 5.63}, "notes_on_the_results": {"notes": ["Band gap (LC-ωPBE): 5.63 eV, direct, at Γ. r²SCAN's own gap is 0.47 eV, and direct."]}, "run_times": {"this_calculation": ["LC-ωPBE single point (24 atoms, 75 k-points): 7.8 min on 16 vCPUs (Intel Xeon).", "The DFT code, double-range-separated hybrid single point with band energies (24 atoms, 75 k-points, bands at 4 k-points): 2.6 min on 32 vCPUs (AMD EPYC).", "Together these used 3.5 vCPU-hours."]}}